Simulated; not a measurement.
{"formula": "YAu4Zn3", "space_group": "R-3m", "property": "Mössbauer parameters", "of": {"nucleus": "197Au"}, "method": {"name": "r²SCAN", "program": "dft", "known_error": "Those of linear gold(I) were 11 to 38% too small, and those of square-planar gold(III) up to 1.9 mm/s off, most of all where the measured one is near zero."}, "notes": ["Spin–orbit coupling is left out, which can move the gradients at and beside Au. In our tests it moved some heavy elements' by next to nothing, and Bi's in Bi₂Se₃ by over half.", "The line was fitted to shifts from −1.47 to +2.45 mm/s, so one outside that range may be further off."], "caution": "Some of these results are doubtful; see the notes after them.", "structure": {"cell": {"a": 4.4, "c": 25.758}, "sites": [["Y", "3a", 0, 0, 0], ["Au", "6c", 0, 0, 0.1313], ["Au", "6c", 0, 0, 0.3965], ["Zn", "3b", 0, 0, 0.5], ["Zn", "6c", 0, 0, 0.2436]], "relaxed_in": "r²SCAN", "starting_structure": "a calculated one from the Alexandria database"}, "values": {"sites": {"Au1": {"isomer_shift_mm_per_s": null, "quadrupole_splitting_mm_per_s": 0.31, "Vzz_1e21_V_per_m2": 2.96, "asymmetry": 0, "Vzz_axis": "along c (towards a neighbouring Zn)"}, "Au2": {"isomer_shift_mm_per_s": null, "quadrupole_splitting_mm_per_s": 0.65, "Vzz_1e21_V_per_m2": 6.12, "asymmetry": 0, "Vzz_axis": "along c (towards a neighbouring Zn)"}}}, "ground_state": {"method": "r²SCAN", "program": "dft", "energy_above_hull_meV_per_atom": 45, "magnetic_order": "none"}, "notes_on_the_results": {"notes": ["The parameters are for atoms at rest. Velocities are for the γ ray of 77.3 keV. The splitting has the sign of eQVzz, for the ground level's tabulated quadrupole moment Q of +547 mb (Stone, IAEA, INDC(NDS)-0833, 2021). A site's number counts its element's sites in the structure's order.", "At Au1 the isomer shift comes out as +2.14 mm/s.", "At Au2 the isomer shift comes out as +5.66 mm/s.", "At Au2, a coarser mesh of k-points changes the quadrupole splitting by 0.04 mm/s.", "By Löwdin's projections in the DFT code, Au1's d orbitals hold 9.78 electrons, and dxy + dx²−y² − (dxz + dyz)/2 − dz² is 0.00, with z along the axis of Vzz; Au2's d orbitals hold 9.70 electrons, and dxy + dx²−y² − (dxz + dyz)/2 − dz² is −0.01, with z along the axis of Vzz. These counts move charge from anions to cations, so they compare only between sites with like neighbours, and to about 0.03 electron. A positive imbalance makes Vzz more positive, but uneven p orbitals, which aren't counted, often outweigh it.", "The isomer shift is against a source in Pt, from the density at the nucleus by a straight line that is fitted to the measured shifts of 12 sites. It misses those by nearly a fifth of their range, so the shift isn't given as a value."]}, "run_times": {"this_property": ["r²SCAN single point with electric field gradients (8 atoms, 3,200 k-points): 74 s on 4 vCPUs (Intel Xeon).", "r²SCAN single point with electric field gradients on a coarser k-mesh as a check (8 atoms, 1,350 k-points): 28 s on 4 vCPUs (Intel Xeon).", "r²SCAN single point (8 atoms, 722 k-points): 28 s on 4 vCPUs (AMD EPYC).", "Together these used 8.7 vCPU-minutes."]}}